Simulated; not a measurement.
{"material": "amorphous Al₄₉P₃₀B₂₁ oxide", "family": "silicate glasses and oxynitrides", "design": {"base": "Al", "second": "P", "second_percent": 30, "third": "B", "third_percent": 21, "fourth": null, "fourth_percent": 0, "nitrogen": 0}, "nominal_atomic_percent": {"Al": 17.5, "B": 7.5, "O": 64.29, "P": 10.71}, "method": "The learned potential PET-MAD-S 1.6 cooled 6 melts of about 101 atoms (starting temperature 3500 to 4500 K) at 97 to 120 K/ps, with its pressure corrected to DFT's, to 45% of their starting temperature, and then to 300 K in a few ps. r²SCAN+rVV10 then relaxed each glass's atoms and volume at 0 K. Springs kept the hot anions from pairing. So fast a quench leaves more disorder than a real glass has, and the composition may really crystallise or unmix. VASP then calculated the cells in r²SCAN+rVV10 at one k-point, without spin. A learned potential proposes how the ions follow a strain or a field, and directions in which it slides are pinned. That can leave one cell's modulus a fifth too high. The moduli are Voigt's averages, an upper bound. Neighbours are counted within 1.32 times the cation's usual distance to its three nearest anions, and their means are over the cations. The mean bond length averages each kind of bond's median. The formation energy is from the elements' crystals and molecules, with no correction. The electrons' responses are plain r²SCAN's. The spectrum is of independent electrons on a finer mesh, with the empty bands raised by HSE06's shift. Tauc's line is fitted where α is 30,000 to 200,000 per cm, and no gap is given where it ends well below the cells' lowest transitions. The index is at 633 nm, from ε∞ in a finite field, with that spectrum's dispersion.", "check_against_measurements": {"summary": "Against measurements on dense films and bulk glasses of oxides and oxynitrides, this method's mean error, and its root-mean-square error in a change, were: density 1% low and 5% (45 cases); Young's modulus 18% low and 21% (29 cases); index 1% high and 3% (34 cases); dielectric constant κ 3% low and 37% (76 cases); Tauc gap 13% low and 23% (31 cases, and 1 with no value). Over amorphous materials of all sorts, they were 1% high and 2% for 50 bond lengths, and 1% high and 13% for 53 coordination numbers. No formation energy or thermal conductivity was compared.", "properties": {"density": {"bar": "met", "least_change_taken_as_resolved": "12%"}, "Young's modulus": {"bar": "missed, with an error in a change of 21% (23% among films), against a bar of 11% and 64% for predicting no change", "least_change_taken_as_resolved": "26%"}, "refractive index": {"bar": "missed, with an error in a change of 4.1% among films, against a bar of 3.5% and 19% for predicting no change", "least_change_taken_as_resolved": "7%"}, "dielectric constant κ": {"bar": "missed, with an error in a change of 37% (45% among films), against a bar of 15% and 90% for predicting no change", "least_change_taken_as_resolved": "57%"}, "Tauc gap": {"bar": "missed, with an error in a change of 23%, against a bar of 9% and 39% for predicting no change", "least_change_taken_as_resolved": "26%"}, "mean bond length": {"bar": "missed, with an error in a change of 2.7% among films, against a bar of 2% and 22% for predicting no change", "least_change_taken_as_resolved": "4%"}, "mean coordination number": {"bar": "missed, with an error in a change of 13% (15% among films), against a bar of 10% and 69% for predicting no change", "least_change_taken_as_resolved": "17%"}}}, "density_g_per_cm3": {"mean": 2.522, "standard_error": 0.024, "cells": 6}, "youngs_modulus_gpa": {"mean": 69.252, "standard_error": 3.593, "cells": 6}, "refractive_index": {"mean": 1.537, "standard_error": 0.007, "cells": 4}, "static_dielectric_constant": {"mean": 5.004, "standard_error": 0.161, "cells": 4}, "tauc_gap_ev": {"mean": 7.006, "standard_error": 0.021, "cells": 4}, "mean_coordination": {"mean": 3.968, "standard_error": 0.035, "cells": 6}, "mean_bond_length_angstrom": {"mean": 1.638, "standard_error": 0.006, "cells": 6}, "formation_energy_ev_per_atom": {"mean": -2.8, "standard_error": 0.006, "cells": 6}, "neighbours": {"Al": {"O": {"number": 4.349, "median_distance_angstrom": 1.781}}, "B": {"O": {"number": 3.022, "median_distance_angstrom": 1.374}}, "O": {"Al": {"number": 1.185, "median_distance_angstrom": 1.781}, "B": {"number": 0.35, "median_distance_angstrom": 1.374}, "P": {"number": 0.668, "median_distance_angstrom": 1.522}}, "P": {"O": {"number": 4.0, "median_distance_angstrom": 1.522}}}, "spectrum": {"note": "Near and below the gap it includes the defect states that so fast a quench leaves.", "photon_energy_ev": [6.0, 6.5, 7.0, 7.5, 8.0, 8.5, 9.0, 9.5, 10.0], "epsilon_2": [0.0, 0.011, 0.038, 0.092, 0.167, 0.309, 0.519, 0.889, 1.35]}, "notes_on_the_results": {"remarks": ["HSE06's highest filled and lowest empty levels at Γ, which may be a defect's, lie 5.99, 6.38, 6.15, 6.24 eV apart in the cells. It puts the six levels on each side of the gap 1.15 eV further apart, on average, than r²SCAN does.", "Tauc's line is fitted to the cells' mean r²SCAN spectrum of independent electrons, raised by that much, where α is 30,000 to 200,000 cm⁻¹. α first reaches 10,000 cm⁻¹ at 7.10 eV and 100,000 cm⁻¹ at 8.80 eV.", "The cells' own indices are 1.519, 1.554, 1.537, 1.538, and those cells' mean density is 2.538 g/cm³."]}, "run_times": ["melt and quench on the learned potential PET-MAD-S 1.6, 6 runs (100 to 101 atoms): 3,226 to 7,491 s each on 4 vCPUs (AMD EPYC, Intel Xeon).", "r²SCAN+rVV10 relaxation in VASP, 6 runs (100 to 101 atoms): 190 to 438 s each on 16 vCPUs (AMD EPYC, Intel Xeon).", "r²SCAN response to a field in VASP, 4 runs (100 to 101 atoms): 837 to 1,371 s each on 16 vCPUs (AMD EPYC, Intel Xeon).", "r²SCAN response to a field in VASP (again, by damped steps, as the Born charges had missed their sum rule), 2 runs (100 to 101 atoms): 1,924 to 2,283 s each on 16 vCPUs (AMD EPYC).", "r²SCAN+rVV10 force constants in VASP, 4 runs (100 to 101 atoms): 411 to 733 s each on 16 vCPUs (AMD EPYC, Intel Xeon).", "r²SCAN+rVV10 elastic constants in VASP, 6 runs (100 to 101 atoms): 605 to 876 s each on 16 vCPUs (AMD EPYC, Intel Xeon).", "HSE06 levels in VASP, 4 runs (100 to 101 atoms): 90 to 136 s each on 16 vCPUs (AMD EPYC, Intel Xeon).", "r²SCAN optical spectrum in VASP, 4 runs (100 to 101 atoms): 399 to 615 s each on 16 vCPUs (AMD EPYC, Intel Xeon)."]}